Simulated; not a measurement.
{"formula": "NbRhPt14", "space_group": "P4/mmm", "property": "a calculation that gave no result", "of": {"calculation": "a calculation of field gradients", "settings": {"element": "Pt", "spin_orbit": false}}, "method": {"name": "a calculation of field gradients, for the crystal as relaxed in r²SCAN", "program": "dft"}, "caution": "The crystal's structure or ground state is in some doubt; see the notes after the results.", "structure": {"cell": {"a": 5.571, "c": 7.884}, "sites": [["Nb", "1a", 0, 0, 0], ["Rh", "1c", 0.5, 0.5, 0], ["Pt", "1b", 0, 0, 0.5], ["Pt", "1d", 0.5, 0.5, 0.5], ["Pt", "2e", 0, 0.5, 0.5], ["Pt", "2f", 0, 0.5, 0], ["Pt", "8r", 0.2494, 0.2494, 0.2438]], "relaxed_in": "r²SCAN", "starting_structure": "a calculated one from the Alexandria database"}, "ground_state": {"method": "r²SCAN", "program": "dft", "energy_above_hull_meV_per_atom": 34, "magnetic_order": "ferromagnetic", "kind_of_order_is_decided_in_this_method": false}, "notes_on_the_results": {"notes": ["The electrons settled in another state when they were calculated again.", "The remaining notes are on the crystal's structure and ground state.", "The magnetic order is undecided, since the lowest states are too close to rank with confidence. DFT often gives a metal weak moments that the real one lacks, so this one's may not be real.", "The moments vanish in a run with spin–orbit coupling, so the magnetic order that is given may exist only without it."]}, "run_times": {"this_calculation": ["r²SCAN single point with electric field gradients, 2 runs (16 atoms, 768 k-points, spin-polarised, 800 eV cutoff): 3.9 to 4.1 min each on 16 vCPUs (Intel Xeon)."]}}